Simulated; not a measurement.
{"step": "SiH3SiH2* → SiH3* + SiH2*", "face": "Mo₅Si₃(110)", "about": "Part of a network of reactions for the thermal atomic layer deposition of Mo5Si3 on itself. The slab was cut from the crystal at rev-vdW-DF2's lattice (a = 9.661, c = 4.905 Å), and is 6.8 Å thick, with its lowest 39% of atoms held and Si outermost. In rev-vdW-DF2 it had the lowest surface energy of 18 endings of 3 low-index faces that aren't polar, each in its smallest cell, at chemical potentials midway between those of the film's equilibria with its two neighbouring solids. In rev-vdW-DF2's tests of this slab with Cl, CO and an adatom, a finer k-mesh than the energies' moved an energy of adsorption by up to 0.01 eV (0.7%), a wider cell (where the site was the same) by 0.010 eV (0.5%), and more held layers by 0.11 eV (5.8%), where the percentages are of those energies' mean size.", "method": "Plane-wave PAW DFT in our DFT code. rev-vdW-DF2 made the structures and vibrations, from starts that learned potentials proposed, and r²SCAN+rVV10, optB88-vdW and RPBE are single points on those structures. optB88-vdW is close kin to rev-vdW-DF2, so their agreement shows little, and RPBE has no dispersion, so it binds large fragments too weakly. A star marks what is adsorbed. Each fragment is alone in its cell on a clean face, where a film that grows is crowded and rough. Energies are electronic, with no zero-point energy unless they say so. The slab is Mo30Si24, with its lowest 21 atoms held, in a cell of 1.01 nm² by 22.5 Å, with a dipole correction. Its k-mesh is 2×2 shifted for structures and 3×3 for energies, which are extrapolated from a Gaussian smearing of 0.2 eV. Each energy had a search for lower electronic states. rev-vdW-DF2's also tested for a magnet, and the other methods have spin only where it found one. Wavenumbers are with the slab held still, so by the reduced mass the stretch of a bond to one of its atoms is too low, by up to about half where that atom is much the lighter. Reactants and products are each at their lowest found, and apart, from runs that aren't among those timed here. Atoms count as bonded within 1.22 times the sum of their covalent radii plus 0.1 Å, and hollows of different stacking aren't told apart.", "search": "The learned potential PET-MAD began 18 scans and 40 guesses with the bonds half made, and refined the lowest, which it also tried at 24 other places. Another learned potential climbed from 32 copies of the lowest tops. DFT tried 3 of the lowest paths, and a lower one may exist. Moves between sites and conformers are taken to be faster than the step. One calculator jumped between all these structures, which is the likely cause of any warning on its trajectory's energy.", "known_errors": ["Against 15 barriers of small molecules on Ru, Rh, Ir and NiAl, derived from measurements (three are those of functionals that match molecular beams, one of them RPBE), the mean absolute error was 0.41 eV (46% of the mean size) in rev-vdW-DF2, 0.50 (55%) in r²SCAN+rVV10, 0.35 (39%) in optB88-vdW and 0.16 (18%) in RPBE. On average rev-vdW-DF2 put the 7 from the gas 0.56 eV (77%) too low, the 5 splittings on the surface 0.29 eV (31%) too low and the 3 recombinations 0.28 eV (22%) too high. In rev-vdW-DF2, 29 differences between them of over 0.2 eV (0.87 on average) were 58% off, and 86% had the right sign. So rev-vdW-DF2 missed our pass mark (0.2 eV and 25%, with differences under 50% off and 85% right in sign). RPBE met it. Trends between faces are barely tested. No measured case had a halogen, a precursor or a large ligand, or was on Mo or a silicide.", "A random 162 steps were searched again on PET-MAD alone, about three times as hard and from another seed. In rev-vdW-DF2 its top was over 0.1 eV lower (about 14% of a typical barrier) in 24, and that much higher in 11. Only 10 of the lower ones were converged saddles that lead to the products, and those were at most 0.5 eV lower.", "As a test of the program alone, VASP made r²SCAN+rVV10 single points on the same structures for 1099 steps of smaller fragments without spin. Its barriers differed from our DFT code's by a mean 0.004 eV (0.6% of their mean size), and by at most 0.03."], "outcome": "The top is a saddle that was converged on DFT's forces, with a negative curvature along its mode. DFT relaxations from its two sides gave the structures before and after it. Those could stop at 0.05 eV/Å, so either may be a shelf and no true minimum. The Si–Si distance is already 3.22 Å in the minimum before this saddle, which is past what counts as a bond. DFT also followed that first stretch, and its top lies 0.12 eV lower in rev-vdW-DF2.", "top_above_the_reactants_eV": {"rev-vdW-DF2": 0.34, "r²SCAN+rVV10": 0.38, "optB88-vdW": 0.44, "RPBE": 0.49, "range": "0.15 eV, 36% of their mean size (0.10 eV without RPBE)"}, "reaction_energy_eV": {"rev-vdW-DF2": -0.72, "r²SCAN+rVV10": -0.66, "optB88-vdW": -0.79, "RPBE": -0.7, "range": "0.13 eV, 18% of their mean size (0.13 eV without RPBE)", "signs": "agree"}, "rates": {"about": "By transition-state theory, at kT/h over the highest in free energy of the top and the two sides, with no tunnelling, diffusion or count of equivalent paths. Where two fragments meet, a constant is per site, and is to be multiplied by both coverages. The adsorbate's atoms vibrate harmonically on a rigid slab, with imaginary modes and those under 50 cm⁻¹ raised to that, which understates the entropy of what is loosely bound.", "°C": [200, 300, 400], "forward": {"rev-vdW-DF2_zero_point_change_to_the_top_eV": -0.04, "rev-vdW-DF2_prefactor_over_the_top_at_300_°C_per_s": "3.3e+12", "log10_rate_constant_per_s": {"rev-vdW-DF2": [9.3, 9.9, 10.3], "r²SCAN+rVV10": [8.9, 9.5, 10.0], "optB88-vdW": [8.2, 9.0, 9.5], "RPBE": [7.6, 8.5, 9.1], "range": [1.7, 1.4, 1.2], "range_without_RPBE": [1.1, 0.9, 0.8]}}, "backward": {"rev-vdW-DF2_zero_point_change_to_the_top_eV": -0.03, "rev-vdW-DF2_prefactor_over_the_top_at_300_°C_per_s": "1.1e+12", "log10_rate_constant_per_s": {"rev-vdW-DF2": [1.2, 3.1, 4.4], "r²SCAN+rVV10": [1.3, 3.2, 4.5], "optB88-vdW": [-0.7, 1.5, 3.1], "RPBE": [-0.3, 1.9, 3.4], "range": [2.0, 1.7, 1.4], "range_without_RPBE": [2.0, 1.7, 1.4]}}}, "in_rev-vdW-DF2": {"apart": {"SiH3SiH2*": "Si to 1 Mo and 1 Si; Si to 2 Mo; H to 1 Mo", "SiH2*": "Si to 2 Mo", "SiH3*": "Si to 2 Mo; H to 1 Mo"}, "along_the_path": {"before": {"eV_against_the_top_on_the_structures_mesh": -0.15, "parting_Si1–Si4_Å": 3.22, "bonded": "Si to 2 Mo and 1 Si (×2); H to 1 Mo (×3)"}, "top": {"eV_against_the_top_on_the_structures_mesh": 0.0, "parting_Si1–Si4_Å": 3.86, "bonded": "Si to 2 Mo; H to 1 Mo (×3); Si to 2 Mo and 1 Si"}, "after": {"eV_against_the_top_on_the_structures_mesh": -0.38, "parting_Si1–Si4_Å": 4.85, "bonded": "Si to 2 Mo and 1 Si (×2); H to 1 Mo (×3)"}}, "at_the_top": {"bonds_to_the_slab_Å": {"Si1–Mo(s)": [2.33, 2.55], "H3–Mo(s)": [1.83], "Si4–Si(s)": [2.36], "Si4–Mo(s)": [2.49, 2.53], "H5–Mo(s)": [1.84], "H6–Mo(s)": [1.83]}, "own_bonds_Å": {"Si1–H2": 1.5, "Si1–H3": 1.63, "Si4–H5": 1.64, "Si4–H6": 1.67, "Si4–H7": 1.49}, "bader_charge_e": -0.4, "bader_charges_e": {"Si1": 1.09, "H2": -0.61, "H3": -0.58, "Si4": 1.4, "H5": -0.56, "H6": -0.53, "H7": -0.61}, "work_function_eV": {"clean": 4.92, "with_it": 4.33}, "d_band_centre_of_the_bonded_atoms_when_clean_eV": -0.32, "largest_move_of_a_slab_atom_Å": 0.18, "wavenumbers_cm-1": "101i 123 202 218 225 310 367 399 492 509 592 602 618 1191 1314 1454 1463 1499 1517 2097 2136", "structure_Å": "Si1 0.00 0.00 1.08; H2 -0.11 0.05 2.58; H3 -1.09 -1.21 0.98; Si4 -3.03 2.38 0.87; H5 -2.92 4.02 0.91; H6 -4.69 2.34 0.89; H7 -2.77 2.09 2.31; Mo(s) 0.85 0.80 -0.93; Mo(s) -1.07 -1.28 -0.85; Si(s) -1.84 1.37 -0.91; Mo(s) -2.77 4.15 -0.92; Mo(s) -4.75 2.10 -0.92"}}, "run_times": ["a search for a fragment's poses with the learned potential PET-MAD (61 atoms): 137 s on 16 vCPUs (Intel Xeon).", "a search for a step's saddles with the learned potential PET-MAD (61 atoms): 840 s on 16 vCPUs (AMD EPYC).", "rev-vdW-DF2 search for a saddle and its ends in our DFT code, with the learned potential PET-MAD choosing the steps, 3 runs (61 atoms): 344 to 673 s each on 16 vCPUs (AMD EPYC, Intel Xeon).", "rev-vdW-DF2 relaxation of a slab in our DFT code (54 atoms): 20 s on 16 vCPUs (AMD EPYC).", "rev-vdW-DF2 single point on a slab in our DFT code, with a search for lower electronic states, 3 runs (54 to 61 atoms): 14 to 147 s each on 16 vCPUs (AMD EPYC, Intel Xeon).", "r²SCAN+rVV10 single point on a slab in our DFT code, with a search for lower electronic states, 2 runs (54 to 61 atoms): 63 to 105 s each on 16 vCPUs (AMD EPYC, Intel Xeon).", "optB88-vdW single point on a slab in our DFT code, with a search for lower electronic states, 2 runs (54 to 61 atoms): 19 to 52 s each on 16 vCPUs (AMD EPYC, Intel Xeon).", "RPBE single point on a slab in our DFT code, with a search for lower electronic states, 2 runs (54 to 61 atoms): 16 to 51 s each on 16 vCPUs (AMD EPYC, Intel Xeon).", "searches for saddles and their ends with a learned potential, and not DFT (61 atoms): 21 s on one shared H100.", "rev-vdW-DF2 force constants of an adsorbate by finite differences in our DFT code, 2 runs (61 atoms): 135 to 214 s each on 16 vCPUs (AMD EPYC)."]}